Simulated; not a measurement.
{"formula": "Ni2FeO2(BO3)", "space_group": "Pbam", "property": "Bader charges", "method": {"name": "r²SCAN+U (U = 2.4 eV on Ni and 2.5 eV on Fe), with Bader's analysis of the density", "program": "our DFT code", "known_error": "In our tests on over 100 crystals, our DFT code's and VASP's mean charges of an element differed by 0.01 e in the median, and by about 0.3 e at most, in perchlorates, where our DFT code's match a calculation with all the electrons."}, "notes": ["Sites are numbered by element in the order of the structure's list, and are given only where an element's atoms differ by 0.05 e or more.", "A Bader charge is not an oxidation state: in a salt it's usually smaller, and in an alloy it also counts how the atoms share the space.", "Our own script averages the atoms' charges, and gives any maximum of the density on a bond between two like atoms of a non-metal or metalloid to those atoms.", "The remaining notes are on the crystal's structure and ground state.", "In our tests on oxides, the gap in r²SCAN with a U missed measured ones by 0.5 eV on average, and was about as often too wide as too narrow.", "r²SCAN+U can choose the wrong magnetic order, or give one to a crystal that really has none."], "structure": {"cell": {"a": 9.234, "b": 12.253, "c": 3.001}, "sites": [["Ni", "2a", 0, 0, 0], ["Ni", "2d", 0, 0.5, 0.5], ["Ni", "4g", -0.0004, 0.2827, 0], ["Fe", "4h", 0.2385, 0.8857, 0.5], ["B", "4h", 0.2264, 0.14, 0.5], ["O", "4g", 0.1063, 0.8558, 0], ["O", "4g", 0.1168, 0.4235, 0], ["O", "4h", 0.1247, 0.641, 0.5], ["O", "4h", 0.1513, 0.2376, 0.5], ["O", "4h", 0.1502, 0.0426, 0.5]], "relaxed_in": "r²SCAN+U (U = 2.4 eV on Ni and 2.5 eV on Fe)", "starting_structure": "a measured one from the Crystallography Open Database"}, "values": {"mean_charges_e": {"Ni": 1.35, "Fe": 1.93, "B": 2.41, "O": -1.41}, "charges_of_unlike_sites_e": {"O1": -1.26, "O2": -1.29, "O3": -1.49, "O4": -1.5, "O5": -1.49}, "mean_basin_volumes_Å3": {"Ni": 8.6, "Fe": 7.5, "B": 1.6, "O": 11.7}}, "ground_state": {"method": "r²SCAN+U", "program": "our DFT code", "energy_above_hull_meV_per_atom": 0, "magnetic_order": "ferrimagnetic"}, "run_times": {"this_property": ["Our DFT code, r²SCAN+U single point with Bader charges (36 atoms, 108 k-points, spin-polarised): 72 s on 16 vCPUs (AMD EPYC)."]}}